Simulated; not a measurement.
{"formula": "Ba3Cr2O8", "space_group": "R-3m", "property": "relaxed structure and ground state", "method": {"name": "r²SCAN0", "program": "dft", "in_general": "The crystal is relaxed with density functional theory in a plane-wave PAW code, using r²SCAN0, a hybrid of r²SCAN with a quarter of exact exchange, with spin. DFT starts from a learned potential's guess (PET-MAD or PET-OMat) where that lies near the starting structure, and from the starting structure too where the guess goes far. A few collinear magnetic orders are tried wherever a moment survives, and the relaxation keeps the starting symmetry unless such an order lowers it. All this is at 0 K, for perfectly ordered crystals, without zero-point energy, spin–orbit coupling, a Hubbard U or long-range dispersion forces. Here r²SCAN relaxes each crystal first and searches its magnetic orders. r²SCAN0 then relaxes it again on a coarser k-mesh, and its energy is corrected to the usual mesh by the change that r²SCAN shows between the two. In HSE06, where we tested it, that leaves an error of about 2 meV per atom in an insulator, and up to 20 in a metal. Where both functionals give a crystal no moments and a gap of over 0.15 eV, and r²SCAN shows that the coarser mesh displaces its structure, that is corrected in the same way."}, "caution": "Some of these results are doubtful; see the notes after them.", "values": {"volume_Å3_per_atom": 15.47, "density_g_per_cm3": 5.32, "formation_energy_eV_per_atom": -2.581, "band_gap_eV": 3.31, "least_direct_gap_eV": 3.31, "magnetic_order": "antiferromagnetic", "net_spin_moment_μB_per_formula_unit": 0.0, "largest_atomic_spin_moment_μB": 0.78}, "structure": {"cell": {"a": 5.725, "c": 21.261}, "sites": [["Ba", "3a", 0, 0, 0], ["Ba", "6c", 0, 0, 0.2058], ["Cr", "6c", 0, 0, 0.407], ["O", "6c", 0, 0, 0.3289], ["O", "18h", 0.1596, 0.8404, 0.5659]], "relaxed_in": "r²SCAN0", "starting_structure": "a measured one from the Crystallography Open Database", "before_relaxation": {"space_group": "R-3m", "cell": {"a": 5.745, "c": 21.388}, "sites": [["Ba", "3a", 0, 0, 0], ["Ba", "6c", 0, 0, 0.2059], ["Cr", "6c", 0, 0, 0.407], ["O", "6c", 0, 0, 0.3287], ["O", "18h", 0.1617, 0.8383, 0.5654]]}}, "measured": ["Measured at an unlisted temperature: a = 5.745 Å and c = 21.388 Å (Aczel et al., Acta Crystallographica E, 2007; COD 2216715). The relaxed volume is 1.3% smaller. In the measured cell, the relaxed fractional coordinates put every atom within 0.03 Å of its measured place."], "notes_on_the_results": {"notes": ["Relaxed Ba₃Cr₂O₈: space group R-3m, 13 atoms in the primitive cell, 15.47 Å³ per atom, 5.32 g/cm³", "Neighbours: Ba1 has 12 O (6 at 2.75 and 6 at 3.31 Å). Ba2 has 10 O (1 at 2.62, 3 at 2.82 and 6 at 2.92 Å). Cr has 4 O (1 at 1.66 and 3 at 1.68 Å) [CrO₄ tetrahedron]. O1 has 1 Cr at 1.66 Å and 4 Ba (1 at 2.62 and 3 at 3.31 Å). O2 has 1 Cr at 1.68 Å and 4 Ba (1 at 2.75, 1 at 2.82 and 2 at 2.92 Å). The shortest Ba–Cr distance is 3.50 Å, Ba–Ba 3.70 Å and Cr–Cr 3.96 Å.", "Formation energy: −2.581 eV per atom, from bcc Ba (space group Im-3m), antiferromagnetic bcc Cr (space group Im-3m) and O₂ molecules.", "Magnetism: undecided, since r²SCAN0 can't rank its best parallel and opposed orders. The results here are for the one that is antiferromagnetic, with no net moment. Spins are opposed in all of the Cr–Cr pairs at 3.96 Å and in none at 4.55 Å. The spins form (001) layers 3.1 to 4.0 Å apart, two up and two down. The moments within atomic spheres, whose radii are about 0.4 of each atom's shortest bond and so grow with it, are Cr ±0.78 μB. r²SCAN searched the magnetic orders from 24 collinear starts, and its best with opposed spins was then relaxed in r²SCAN0, as were parallel spins. In r²SCAN0 it lies 0.5 meV per Cr below them, which is too little to rank them. The order that can't be ranked against this one has a net moment.", "This order shifts atoms by up to 0.05 Å, which is averaged out in the structure above.", "r²SCAN had relaxed the crystal to 15.68 Å³ per atom.", "Band gap (r²SCAN0): 3.31 eV, direct. That is in the zone of the magnetic cell, which is twice as large as the crystal's primitive cell and folds its bands. On this structure r²SCAN's gap is 0.16 eV, and direct."]}, "run_times": {"this_calculation": ["r²SCAN single point, 17 runs: from 4 s (13 atoms, 108 k-points, light settings) to 43 s (13 atoms, 108 k-points, spin-polarised, light settings) on 4 vCPUs, summing to 5.8 min.", "r²SCAN single point, 22 runs (spin-polarised): from 6 s (13 atoms, 108 k-points, light settings) to 55 s (26 atoms, 120 k-points) on 16 vCPUs, summing to 6.6 min.", "r²SCAN relaxation, 5 runs (13 atoms, spin-polarised): from 42 s (196 k-points, 6 steps) to 3.1 min (100 k-points, 14 steps) on 16 vCPUs, summing to 10 min.", "r²SCAN0 single point, 7 runs (spin-polarised): from 93 s (13 atoms, 50 k-points) to 18 min (26 atoms, 30 k-points) on 16 vCPUs (AMD EPYC), summing to 36 min.", "PBEsol+U single point, 9 runs (spin-polarised): from 7 s (13 atoms, 15 k-points) to 36 s (26 atoms, 9 k-points) on 4 vCPUs, summing to 2.4 min.", "PBEsol+U search for the lowest filling of the orbitals, 3 runs (spin-polarised, light settings): from 96 s (13 atoms, 16 k-points) to 1.8 min (13 atoms, 15 k-points) on 4 vCPUs, summing to 5.1 min.", "r²SCAN0 relaxation, 2 runs (spin-polarised, 7 steps): 11 min (13 atoms, 50 k-points) and 20 min (26 atoms, 25 k-points) on 16 vCPUs (AMD EPYC).", "r²SCAN single point with band energies, 2 runs (26 atoms, 120 k-points, spin-polarised): 55 s (bands at 20 k-points) and 61 s (bands at 102 k-points) on 16 vCPUs (AMD EPYC).", "r²SCAN0 single point with band energies (26 atoms, 30 k-points, bands at 2 k-points, spin-polarised): 23 min on 16 vCPUs (AMD EPYC).", "Together these used 30 vCPU-hours."]}}